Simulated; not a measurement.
{"formula": "K2CrO4", "space_group": "Pnma", "property": "the electronic and static permittivities, Born charges and optical vibrations at Γ", "method": {"name": "the dielectric response, starting from the crystal as relaxed in PBE+U (U = 2.8 eV on Cr)", "program": "our DFT code", "run_in": "PBE+U", "as_run": ["Our DFT code calculated the response to a field and the vibrations at Γ by perturbation theory in PBE+U, for the relaxed crystal."], "by_quantity": ["birefringence: PBE+U, of the electrons alone, at long wavelengths; in size", "refractive index: PBE+U, of the electrons alone, at long wavelengths"], "in_general": "Perturbation theory gives the electronic permittivity and, except in most magnets, the Born charges. Where it can't take the ground state's functional, another stands in. Harmonic vibrations give the ions' part. Against measurements, r²SCAN's electronic permittivity was typically 5% off (HSE06's 2%), at worst 31% high or 66% low, and the top frequency 3%. Across 120 crystals, r²SCAN's static permittivity was typically 4% off below 20, and 21% above. Our DFT code gives the electrons' response and force constants. A repeat uses VASP. Our own scripts take slopes where runs give only forces or Berry phases, impose symmetry and sum rules, find the modes, and apply Gonze and Lee's formulas."}, "notes": ["Our DFT code calculated the response to a field and the vibrations at Γ by perturbation theory in PBE+U, for the relaxed crystal."], "caution": "Some of these results are doubtful; see the notes after them.", "values": {"electronic_permittivity": 2.69, "static_permittivity": null, "refractive_index": 1.639, "birefringence": 0.015, "lowest_optical_vibration_at_Γ_in_cm⁻¹": -30, "highest_vibration_at_Γ_without_the_longitudinal_shift_in_cm⁻¹": 930, "highest_vibration_at_Γ_with_the_longitudinal_shift_in_cm⁻¹": 956}, "structure": {"cell": {"a": 7.77, "b": 6.072, "c": 10.561}, "sites": [["K", "4c", -0.0029, 0.25, 0.2007], ["K", "4c", 0.3312, 0.25, 0.9262], ["Cr", "4c", 0.2768, 0.25, 0.5848], ["O", "4c", 0.1819, 0.25, 0.4435], ["O", "4c", 0.4874, 0.25, 0.5677], ["O", "8d", 0.2163, 0.027, 0.6636]], "relaxed_in": "PBE+U (U = 2.8 eV on Cr)", "starting_structure": "a measured one from the Crystallography Open Database"}, "notes_on_the_results": {"notes": ["Electronic permittivity ε∞, with the ions held: 2.70 along a, 2.70 along b and 2.65 along c, with a mean of 2.69. Well below the gap and above the vibrations, the mean gives a refractive index of 1.639, and the birefringence is 0.015.", "Born charges in e, as means over directions: K1 +1.32, K2 +1.22 (principal values +1.09, +1.16 and +1.41), Cr +2.59, O1 −1.30 (principal values −2.45, −0.72 and −0.72), O2 −1.24 (principal values −2.55, −0.60 and −0.55), O3 −1.30 (principal values −2.54, −0.70 and −0.65).", "The static permittivity is too unsure to count as a result. A vibration at Γ is imaginary, at 30i cm⁻¹, so in PBE+U the crystal would distort, unless zero-point motion or heat holds it. The ions' response holds only at a minimum. Moving the atoms along the vibration at 30i cm⁻¹ would lower the space group to P2_12_12_1. As calculated, the static permittivity would be 6.16 along a, 21.7 along b and 11.4 along c, with a mean of 13.1.", "Optical vibrations at Γ, without the longitudinal shift, run from 30i to 930 cm⁻¹, and number 81. Other imaginary ones lie at 30i cm⁻¹. The lowest one's kinetic energy is 96% O, and the highest one's 67% O and 33% Cr. With the field that a long polar wave brings, the highest frequency in any direction is 956 cm⁻¹.", "By site, the lowest vibration's kinetic energy is 55% O3 and 40% O1."], "on_the_method": {"caveats": ["The static permittivity is too unsure to count as a result. A vibration at Γ is imaginary, at 30i cm⁻¹, so in PBE+U the crystal would distort, unless zero-point motion or heat holds it.", "Other imaginary ones lie at 30i cm⁻¹."]}}, "run_times": {"this_calculation": ["Our DFT code, PBE+U DFPT Γ-point phonons, permittivity and Born charges with their ground state (28 atoms, 36 k-points, 144-point k-mesh for the field's response in a reduced basis): 17 min on 16 vCPUs (Intel Xeon)."]}}